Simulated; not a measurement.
{"formula": "BaAgIn3", "space_group": "I4mm", "property": "electric field gradients and quadrupole couplings", "method": {"name": "r²SCAN", "program": "dft", "known_error": "In our tests on 74 crystals, 83 quadrupole couplings of various elements lay typically 10% from the measured ones, and within 25% four times in five, though small ones can be far off."}, "notes": ["The gradients are for atoms at rest. Vzz is the tensor's principal value of largest size. A coupling is the size of eQVzz/h, for the isotope's tabulated quadrupole moment Q (Stone, IAEA, INDC(NDS)-0833, 2021). A site's number counts its element's sites in the structure's order.", "Spin–orbit coupling is left out, which can move the gradients at and beside In. In our tests it moved some heavy elements' by next to nothing, and Bi's in Bi₂Se₃ by over half."], "caution": "Some of these results are doubtful; see the notes after them.", "structure": {"cell": {"a": 4.81, "c": 12.221}, "sites": [["Ba", "2a", 0, 0, 0], ["Ag", "2a", 0, 0, 0.3822], ["In", "2a", 0, 0, 0.6091], ["In", "4b", 0, 0.5, 0.257]], "relaxed_in": "r²SCAN", "starting_structure": "a calculated one from the Open Quantum Materials Database"}, "values": {"sites": {"Ba": {"Vzz_1e21_V_per_m2": 4.44, "asymmetry": 0.0, "isotope": "137Ba", "quadrupole_coupling_size_MHz": 25.3, "highest_NQR_line_MHz": 12.7}, "Ag": {"Vzz_1e21_V_per_m2": -2.27, "asymmetry": 0.0}, "In1": {"Vzz_1e21_V_per_m2": -2.05, "asymmetry": 0.0, "Vzz_axis": "along c (towards a neighbouring Ag)", "isotope": "115In", "quadrupole_coupling_size_MHz": 38.3, "highest_NQR_line_MHz": 6.39}, "In2": {"Vzz_1e21_V_per_m2": -8.1, "asymmetry": 0.09, "Vzz_axis": "along c", "isotope": "115In", "quadrupole_coupling_size_MHz": 151, "highest_NQR_line_MHz": 25.2}}}, "ground_state": {"method": "r²SCAN", "program": "dft", "energy_above_hull_meV_per_atom": 0, "magnetic_order": "none"}, "notes_on_the_results": {"notes": ["By Löwdin's projections, In1's p orbital along the axis of Vzz holds 0.78 electrons, and the two across it 0.71 each on average; In2's p orbital along the axis of Vzz holds 0.80 electrons, and the two across it 0.64 each on average. These counts move charge from anions to cations, so they compare only between sites with like neighbours, and to about 0.03 electron. In our tests an imbalance of under 0.2 electron followed the gradient poorly.", "At Ba and Ag, a coarser mesh of k-points may change the gradient by up to a quarter, or by 0.04 × 10²¹ V/m² where it is small."]}, "run_times": {"this_property": ["r²SCAN single point with electric field gradients (5 atoms, 3,087 k-points): 15 s on 16 vCPUs (AMD EPYC).", "r²SCAN single point with electric field gradients (5 atoms, 1,600 k-points): 31 s on 4 vCPUs (AMD EPYC).", "r²SCAN single point (5 atoms, 600 k-points): 20 s on 4 vCPUs (AMD EPYC).", "Together these used 7.4 vCPU-minutes."]}}